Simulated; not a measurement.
{"material": "amorphous Si₅₇Zr₂₂Mg₂₁ oxynitride with 5% N", "nominal_atomic_percent": {"Mg": 7.65, "N": 3.18, "O": 60.41, "Si": 20.75, "Zr": 8.01}, "how_its_cells_were_made": "The learned potential PET-MAD-S 1.6 cooled 6 melts of about 100 atoms (starting temperature 3700 to 4300 K) at 82 to 94 K/ps, with its pressure corrected to DFT's, to 45% of their starting temperature, and then to 300 K in a few ps. VASP, in r²SCAN+rVV10 without spin, then relaxed each glass's atoms and volume at 0 K. Springs kept the hot anions from pairing. So fast a quench leaves more disorder than a real glass has, and the composition may really crystallise or unmix.", "cell": "Number 5 of 6. One cell's values scatter about the glass's.", "atoms_in_the_cell": {"Mg": 7, "N": 4, "O": 59, "Si": 21, "Zr": 8}, "structure": {"method": "A learned potential's quench, last relaxed in r²SCAN+rVV10 by our DFT code.", "cubic_cell_side_angstrom": 10.674, "positions_angstrom": {"Mg": [[3.17, 9.29, 7.42], [2.2, 8.85, 0.17], [7.44, 6.31, 2.91], [4.11, 0.33, 10.17], [6.01, 3.82, 7.83], [5.47, 6.09, 5.52], [4.84, 5.3, 0.42]], "N": [[6.04, 7.33, 10.42], [9.19, 9.4, 5.9], [8.79, 10.12, 1.9], [4.69, 3.62, 6.07]], "O": [[7.97, 3.07, 7.42], [3.22, 0.49, 8.34], [2.37, 1.94, 6.51], [0.61, 1.21, 8.47], [0.79, 3.38, 3.64], [0.15, 5.3, 0.96], [0.17, 9.24, 0.14], [2.57, 0.04, 0.66], [9.19, 3.0, 2.08], [0.25, 0.85, 1.47], [3.37, 10.09, 5.47], [4.28, 8.84, 0.05], [8.72, 7.76, 3.59], [7.47, 8.11, 7.73], [4.65, 6.67, 1.87], [7.65, 2.43, 4.72], [0.19, 6.9, 9.3], [6.56, 5.65, 7.03], [9.07, 6.52, 6.56], [5.13, 1.69, 0.14], [1.8, 8.47, 4.09], [5.75, 9.99, 9.17], [1.72, 4.34, 5.82], [7.3, 3.25, 10.67], [9.74, 3.85, 5.57], [2.11, 0.36, 3.31], [0.14, 5.87, 4.32], [9.56, 1.44, 6.48], [4.64, 4.57, 9.2], [4.42, 9.06, 2.54], [2.45, 3.08, 8.9], [5.7, 1.71, 7.89], [9.8, 9.13, 8.46], [2.35, 5.13, 2.47], [7.85, 5.78, 1.05], [2.31, 2.46, 1.7], [2.02, 7.34, 1.43], [6.62, 1.94, 2.32], [8.72, 7.95, 10.55], [3.41, 3.4, 3.92], [6.42, 5.08, 4.03], [0.93, 10.37, 5.71], [2.13, 8.41, 8.88], [5.63, 10.32, 6.49], [5.01, 1.26, 4.42], [9.14, 0.62, 10.25], [4.55, 8.0, 7.99], [7.86, 0.05, 7.9], [9.94, 0.78, 4.12], [3.57, 5.81, 4.88], [7.2, 10.07, 3.85], [9.94, 3.41, 9.57], [2.32, 5.69, 8.21], [6.77, 8.18, 2.08], [8.07, 5.93, 9.1], [1.04, 7.45, 6.72], [5.3, 3.87, 1.72], [4.98, 7.84, 4.67], [2.71, 5.17, 0.01]], "Si": [[1.46, 7.08, 8.24], [10.08, 8.24, 9.76], [7.99, 9.03, 2.85], [2.01, 10.02, 4.56], [8.56, 9.29, 7.43], [1.65, 5.8, 1.11], [5.22, 8.39, 9.34], [9.91, 10.5, 0.73], [1.84, 0.89, 1.78], [3.29, 4.28, 5.38], [10.04, 0.13, 5.57], [3.03, 4.57, 9.16], [2.18, 3.55, 2.86], [2.08, 1.69, 8.09], [8.63, 2.76, 5.98], [6.09, 2.65, 0.9], [0.4, 4.38, 4.86], [7.63, 6.77, 10.45], [7.8, 6.48, 7.56], [5.24, 8.12, 1.33], [6.24, 0.19, 7.88]], "Zr": [[9.4, 1.81, 8.69], [9.15, 4.15, 0.52], [5.29, 9.81, 4.37], [5.73, 3.24, 3.78], [3.34, 7.21, 3.39], [10.25, 7.5, 5.32], [8.52, 1.36, 2.91], [4.3, 1.52, 6.29]]}}, "density": {"method": "The volume that VASP's r²SCAN+rVV10 gave after the learned potential's quench.", "known_error": "It was 4% from the measured density (root mean square) in 45 oxide glasses and dense films.", "g_per_cm3": 3.4}, "thermal_conductivity": {"method": "Calculated by the harmonic theory of Allen and Feldman, in r²SCAN+rVV10 without spin, by our plane-wave PAW DFT code. That relaxed the cell's atoms again at its volume, to 0.003 eV/Å, and found its force constants by perturbation theory, at 500 eV and Γ. They were interpolated to 4×4×4 wavevectors, with the long-ranged forces of the Born charges. A mode's diffusivity sums its couplings to the others by the heat flux, and we gave that sum's delta function a Gaussian's standard deviation of 1.4 meV, which is four spacings of the lower half of the modes. The modes have Bose–Einstein statistics, and the structure is frozen at every temperature. Anharmonicity, the long free paths of sound waves, any electrons' heat and a film's interfaces are left out.", "known_error": "It usually reads low, and it failed its check on films. For about 55 bulk oxide glasses at room temperature, it gave a median 0.8 of the measured value, and 0.65 to 1.1 for eight in ten. About a quarter of those were measured as diffusivities, which we multiplied by our own heat capacities. For 19 oxide and nitride films the median was 0.8 too, but that range was 0.5 to 1.6, and it predicted the changes between one laboratory's films no better than assuming none. In–Zn and In–Ga–Zn oxides read 0.45 to 0.75, and no oxide of Hf or Zr could be checked. Other temperatures are nearly unchecked, and the cold values can be much lower still, as Si₃N₄'s was at 100 K.", "at_300_k_w_per_m_k": 0.897, "along_x_y_and_z_at_300_k_w_per_m_k": [0.855, 0.954, 0.882], "by_temperature_w_per_m_k": {"100 K": 0.43, "150 K": 0.615, "200 K": 0.742, "250 K": 0.831, "300 K": 0.897, "400 K": 0.984, "500 K": 1.04, "600 K": 1.07}}, "dielectric_response": {"method": "Perturbation theory in r²SCAN+rVV10 by our DFT code, on a shifted 2×2×2 mesh, with the ions' part from the harmonic modes at Γ. One soft mode can dominate that part in a cell.", "known_error": "These weren't themselves checked against measurements. In 356 oxide cells both constants were a median 2% above those of a method in VASP, whose static constant erred by about 25% against measured oxides. That one was 1.6 to 1.8 times too high for five of nine films with much La or Zr, and only 0.4 to 0.6 of the four highest measured constants, those of Nb₂O₅, SrTa₂O₆, LaLuO₃ and a bismuth borate.", "electronic_dielectric_constant": 3.07, "static_dielectric_constant": 9.06, "mean_born_charges_e": {"Mg": 2.17, "N": -2.26, "O": -1.91, "Si": 3.32, "Zr": 4.63}}, "run_times": ["r²SCAN+rVV10 relaxation, perturbation theory with a field and Allen–Feldman sums in our DFT code (99 atoms): 497 s on 16 vCPUs (AMD EPYC)."]}